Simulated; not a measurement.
{"formula": "Fe2Rh4InAl", "space_group": "P4/mmm", "property": "magnetic ground state among collinear orders", "method": {"name": "r²SCAN", "program": "dft", "known_error": "On metals of V to Ni other than oxides and halides in our tests, it told rightly whether a magnet has a net moment or is an antiferromagnet in 82 of 96, made strong magnets' net moments 14% too large on average, and gave moments to 13 of 22 that have no magnetic order. Its competing phases and elements may have used any of our builds. Put on one zero, their energies agreed within 0.13 meV per atom in nine of ten, but about one magnetic run in fifty ended in another state."}, "notes": ["The moments are spins alone, and a site's is that within a sphere whose radius is about 0.4 of its atom's shortest bond.", "A label such as Fe1 counts that element's sites, in the structure's order.", "Moments that are too large can reverse the polarisation's sign, as they do in iron.", "r²SCAN puts the magnetic metals Cr, Fe and Co too low in energy beside many of their compounds, so one that has been made can seem unstable, most of all where that element is among its competing phases.", "In our tests r²SCAN made most magnetic metals' net moments too large, a few by over half. A weak moment can be several times too large, and even a large one may not be real."], "caution": "Some of these results are doubtful; see the notes after them.", "values": {"magnetic_order": "ferromagnetic", "kind_of_order_is_decided_in_this_method": true, "net_moment_μB_per_formula_unit": 8.96, "magnetisation_T": 0.92, "site_moments_μB": {"Fe1": 3.42, "Fe2": 3.45, "Rh": 0.59}, "spin_polarisation_at_fermi_level_percent": -42, "list_of_orders": [{"order": "parallel spins", "energy_meV_per_magnetic_atom": 0}, {"order": "spins opposed in none of the Fe1–Fe1 pairs at 4.22 Å, all of the Fe2–Fe2 pairs at 4.22 Å, half of the Fe1–Fe2 pairs at 4.35 Å and none of the Fe1–Fe1 pairs at 6.34 Å", "energy_meV_per_magnetic_atom": 102}, {"order": "spins opposed in none of the Fe1–Fe1 pairs at 4.22 Å, none of the Fe2–Fe2 pairs at 4.22 Å, half of the Fe1–Fe2 pairs at 4.35 Å and all of the Fe1–Fe1 pairs at 6.34 Å", "energy_meV_per_magnetic_atom": 105}, {"order": "spins opposed in all of the Fe1–Fe1 pairs at 4.22 Å, none of the Fe2–Fe2 pairs at 4.22 Å, half of the Fe1–Fe2 pairs at 4.35 Å and all of the Fe1–Fe1 pairs at 6.34 Å", "energy_meV_per_magnetic_atom": 144}]}, "structure": {"cell": {"a": 4.225, "c": 6.331}, "sites": [["Fe", "1a", 0, 0, 0], ["Fe", "1d", 0.5, 0.5, 0.5], ["Rh", "4i", 0, 0.5, 0.2338], ["In", "1b", 0, 0, 0.5], ["Al", "1c", 0.5, 0.5, 0]], "relaxed_in": "r²SCAN", "starting_structure": "a calculated one from the Open Quantum Materials Database"}, "ground_state": {"method": "r²SCAN", "program": "dft", "energy_above_hull_meV_per_atom": 7}, "notes_on_the_results": {"notes": ["By their coarse meshes of k-points, the list's energies can be several meV off.", "The polarisation is averaged over about 0.1 eV, and is negative since it favours the minority spin.", "This is the lowest state found from 11 collinear starts. The list's distances and energies, per Fe, are from rougher runs with fewer k-points, on the structure relaxed from parallel spins. With the two compared states relaxed and with the full k-points, the best other state of short period (spins opposed in none of the Fe1–Fe1 pairs at 4.22 Å, none of Fe2–Fe2 at 4.22 Å, all of Fe1–Fe2 at 4.35 Å and none of Fe1–Fe1 at 6.34 Å) lies 153 meV per Fe higher. An order that turns over less often, as with two layers up and two down, or unevenly, as with one spin in four, lies closer to parallel spins, at +102 meV per Fe in the rougher runs, but isn't counted as the best other state. At least one more order whose period is longer than the shortest in its direction lies closer too, and isn't counted either. The list leaves out further states, from +166 up."]}}